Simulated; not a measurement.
{"formula": "Cs2CuCl4", "space_group": "Pnma", "property": "sound speeds, the Debye temperature, and rough estimates of the thermal conductivity", "method": {"name": "Christoffel's equation for sound, starting from the crystal as relaxed in LAK", "program": "VASP 6.6.1", "in_general": "The elastic constants, from strained cells in the ground state's own method, give the speeds and the Debye temperature. Cahill's model gives the conductivity of a glass, and Slack's formula a rough one for the crystal, with no scattering calculated and the anharmonicity guessed from Poisson's ratio. In our test on 51 measured crystals, with r²SCAN's elastic constants, Slack's was typically off by a factor of 2.6, either way. The ground state's own program gives the stresses. Our own scripts fit the elastic constants to them, and apply the published formulas."}, "caution": "Some of these results are doubtful; see the notes after them.", "structure": {"cell": {"a": 9.766, "b": 7.543, "c": 12.383}, "sites": [["Cs", "4c", 0.0066, 0.25, 0.1717], ["Cs", "4c", 0.1333, 0.25, 0.6037], ["Cu", "4c", 0.2305, 0.25, 0.9187], ["Cl", "4c", 0.0024, 0.25, 0.8789], ["Cl", "4c", 0.3466, 0.25, 0.0776], ["Cl", "8d", 0.2045, 0.0168, 0.3558]], "relaxed_in": "LAK", "starting_structure": "a measured one from the Crystallography Open Database"}, "values": {"longitudinal_sound_speed_of_a_polycrystal_in_km/s": null, "shear_sound_speed_of_a_polycrystal_in_km/s": null, "Debye_mean_of_the_sound_speeds_in_km/s": null, "highest_sound_speed_in_any_direction_in_km/s": null, "lowest_sound_speed_in_any_direction_in_km/s": null, "acoustic_impedance_of_a_polycrystal_in_MRayl": null, "Debye_temperature_from_the_elastic_constants_in_K": null, "least_lattice_thermal_conductivity_at_300_K_by_Cahill's_model_in_W/(m_K)": null, "lattice_thermal_conductivity_at_300_K_by_Slack's_formula_in_W/(m_K)": null}, "notes_on_the_results": {"notes": ["Sound, from the elastic constants by VASP's LAK: not settled. A strained cell lies 0.2 meV per atom lower than it would if its stress were linear in the strain, so the stresses give no reliable elastic constants. That can happen where a strain lets an open shell's orbitals or spins settle into another state, or where the crystal is near an instability."]}, "run_times": {"this_calculation": ["The learned potential PET-OMat, finite-difference Hessian to precondition DFT's relaxation, 7 runs (28 atoms): 12 to 15 s each on 4 vCPUs (AMD EPYC), summing to 98 s.", "VASP, LAK relaxation in a fixed cell for the elastic constants, 7 runs (28 atoms, 24 k-points, spin-polarised): from 45 min (6 steps) to 1.7 h (15 steps) on 32 vCPUs, summing to 9.1 h.", "Together these used 292 vCPU-hours."]}}